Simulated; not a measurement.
{"formula": "La2Pd3AuAl4", "space_group": "P-4m2", "property": "relaxed structure and formation energy", "method": {"name": "r²SCAN", "program": "dft", "known_error": "On alloys and other crystals with few anions or none in our tests, it missed measured formation enthalpies by 0.05 eV per atom and volumes by 1.5% on average. Its competing phases and elements may have used any of our builds. Put on one zero, their energies agreed within 0.13 meV per atom in nine of ten, but about one magnetic run in fifty ended in another state."}, "notes": ["A learned potential took the relaxation's first steps, and DFT finished it. No distortion of lower symmetry was looked for, except any that an order of spins or orbitals brings, so the crystal may be unstable against one.", "The values with spin–orbit coupling rest on a further run, with no atom moved. All the others leave it out.", "The hull is built from a list of measured and predicted phases of these elements, in the same method. Most of those were relaxed by a learned potential and then loosely by DFT, which in a few left the potential's cell as it was.", "In our tests the cohesive energies of 22 transition metals missed by 0.4 eV per atom on average, and a compound carries its elements' errors in proportion.", "The states at the Fermi level are averaged over about 0.1 eV.", "A label such as Pd1 counts that element's sites, in the structure's order.", "The formation energy is relative to double hcp La, fcc Pd (ferromagnetic in r²SCAN, unlike the real metal; the moments lower that metal by about 10 meV per Pd atom), fcc Au and fcc Al.", "Our list of phases has no other structure of this formula, so none was compared."], "structure": {"cell": {"a": 4.44, "c": 10.171}, "sites": [["La", "2g", 0, 0.5, 0.2492], ["Pd", "1a", 0, 0, 0], ["Pd", "2g", 0, 0.5, 0.6262], ["Au", "1b", 0.5, 0.5, 0], ["Al", "1c", 0.5, 0.5, 0.5], ["Al", "1d", 0, 0, 0.5], ["Al", "2g", 0, 0.5, 0.8728]], "relaxed_in": "r²SCAN", "before_relaxation": {"source": "a calculated one from the Alexandria database", "space_group": "P-4m2", "cell": {"a": 4.392, "c": 10.503}, "sites": [["La", "2g", 0, 0.5, 0.2548], ["Pd", "1a", 0, 0, 0], ["Pd", "2g", 0, 0.5, 0.6288], ["Au", "1b", 0.5, 0.5, 0], ["Al", "1c", 0.5, 0.5, 0.5], ["Al", "1d", 0, 0, 0.5], ["Al", "2g", 0, 0.5, 0.8701]]}}, "values": {"formation_energy_eV_per_atom": -0.861, "energy_above_hull_meV_per_atom": 31, "cohesive_energy_eV_per_atom": 4.66, "band_gap_eV": 0.0, "states_at_fermi_level_per_eV_per_atom": 0.7, "unenhanced_sommerfeld_coefficient_mJ_per_K2_per_mol_of_atoms": 1.65, "density_g_per_cm3": 7.47, "volume_Å3_per_atom": 20.05, "magnetic_order": "none", "formation_energy_with_spin_orbit_eV_per_atom": -0.868, "band_gap_with_spin_orbit_eV": 0.0, "states_at_fermi_level_with_spin_orbit_per_eV_per_atom": 0.7, "dimensions_of_bonding": 3, "is_polar": false, "nearest_neighbours_Å": {"Pd–Al": 2.51, "Au–Al": 2.57, "La–Pd": 3.37}, "neighbours": {"La": "6 Pd (2 at 3.37 and 4 at 3.39 Å), 2 Au at 3.37 Å and 8 Al at 3.38 Å", "Pd1": "4 Al at 2.57 Å, 4 Au at 3.14 Å and 4 La at 3.37 Å [distorted cuboctahedron]", "Pd2": "5 Al (1 at 2.51 and 4 at 2.56 Å) and 4 La at 3.39 Å", "Au": "4 Al at 2.57 Å, 4 Pd at 3.14 Å and 4 La at 3.37 Å [distorted cuboctahedron]", "Al1 and Al2": "4 Pd at 2.56 Å, 4 Al at 3.14 Å and 4 La at 3.38 Å", "Al3": "3 Pd (1 at 2.51 and 2 at 2.57 Å), 2 Au at 2.57 Å and 4 La at 3.38 Å"}, "lowest_mixture_of_other_formulas": [{"formula": "LaPd2Al3", "space_group": "P6/mmm", "share_of_atoms": 0.6, "formation_energy_eV_per_atom": -0.877, "structure_is_from": "the Materials Project"}, {"formula": "PdAl", "space_group": "P2_13", "share_of_atoms": 0.2, "formation_energy_eV_per_atom": -0.926, "structure_is_from": "the Materials Project"}, {"formula": "LaAu", "space_group": "Cmcm", "share_of_atoms": 0.2, "formation_energy_eV_per_atom": -0.9, "structure_is_from": "the Materials Project"}], "energy_above_that_mixture_meV_per_atom": 31}, "notes_on_the_results": {"notes": ["No lower state came from starting with parallel or opposed spins."]}, "run_times": {"relaxation_and_ground_state": ["The learned potential PET-MAD, first guess at the structure, which DFT may not use (10 atoms): 10 s on 4 vCPUs (AMD EPYC).", "r²SCAN single point, 8 runs (10 atoms): from 9 s (192 k-points, light settings) to 37 s (192 k-points, spin-polarised, light settings) on 4 vCPUs (AMD EPYC), summing to 3.0 min.", "r²SCAN single point, 4 runs (20 atoms, spin-polarised, light settings): from 18 s (98 k-points) to 28 s (96 k-points) on 16 vCPUs (AMD EPYC), summing to 90 s.", "r²SCAN relaxation (10 atoms, 196 k-points, 5 steps): 12 s on 16 vCPUs (AMD EPYC).", "r²SCAN single point with band energies (10 atoms, 256 k-points, bands at 115 k-points): 11 s on 16 vCPUs (AMD EPYC).", "r²SCAN single point with density of states (10 atoms, 147 k-points, 1,176-point k-mesh for the density of states): 10 s on 16 vCPUs (AMD EPYC).", "r²SCAN+SOC single point with density of states (10 atoms, 147 k-points, 1,176-point k-mesh for the density of states): 33 s on 16 vCPUs (AMD EPYC).", "Together these used 54 vCPU-minutes."]}}